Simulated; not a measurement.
{"material": "amorphous In₈₂Mg₁₈ oxide", "nominal_atomic_percent": {"In": 34.02, "Mg": 7.47, "O": 58.51}, "how_its_cells_were_made": "The learned potential PET-MAD-S 1.6 cooled 6 melts of about 100 atoms (starting temperature 3200 to 3500 K) at 71 to 680 K/ps, with its pressure corrected to DFT's, to 45% of their starting temperature, and then to 300 K in a few ps. VASP, in r²SCAN+rVV10 without spin, then relaxed each glass's atoms and volume at 0 K. Springs kept the hot anions from pairing. So fast a quench leaves more disorder than a real glass has, and the composition may really crystallise or unmix.", "cell": "Number 4 of 6. One cell's values scatter about the glass's.", "atoms_in_the_cell": {"In": 34, "Mg": 8, "O": 59}, "structure": {"method": "A learned potential's quench, last relaxed in r²SCAN+rVV10 by our DFT code.", "cubic_cell_side_angstrom": 10.905, "positions_angstrom": {"In": [[9.44, 5.15, 0.8], [8.66, 1.33, 5.88], [5.23, 6.48, 1.12], [3.91, 3.66, 4.67], [6.65, 1.5, 3.52], [7.77, 7.83, 3.34], [3.74, 1.84, 2.02], [5.4, 0.52, 6.69], [10.45, 8.83, 6.47], [10.82, 10.06, 10.2], [4.26, 5.72, 7.5], [8.91, 2.2, 0.98], [2.22, 9.06, 2.36], [10.39, 6.24, 3.79], [2.02, 5.41, 2.04], [9.31, 7.23, 8.98], [2.14, 0.52, 5.06], [7.99, 10.07, 0.52], [1.84, 5.91, 5.63], [2.78, 7.71, 10.14], [10.04, 10.65, 3.11], [9.61, 4.48, 6.43], [7.11, 6.51, 6.36], [5.84, 1.72, 9.58], [0.41, 2.88, 3.47], [0.95, 5.18, 9.16], [6.74, 4.86, 9.38], [3.08, 8.99, 6.91], [3.17, 0.23, 9.9], [5.03, 9.8, 1.31], [6.08, 8.75, 9.16], [8.85, 2.2, 8.89], [7.06, 4.52, 3.6], [1.04, 2.48, 0.0]], "Mg": [[7.67, 9.41, 6.11], [0.42, 0.81, 7.42], [10.77, 7.75, 1.14], [6.32, 3.42, 6.64], [4.71, 6.82, 4.31], [3.76, 4.0, 10.6], [3.23, 2.73, 7.57], [5.28, 9.68, 4.21]], "O": [[4.15, 8.44, 2.93], [7.74, 4.64, 7.4], [3.12, 5.46, 3.84], [4.87, 8.13, 10.84], [2.47, 3.45, 1.26], [3.93, 10.32, 5.5], [9.48, 10.68, 6.95], [6.1, 9.61, 7.34], [4.77, 2.36, 5.99], [6.06, 10.67, 10.51], [9.2, 0.63, 10.29], [6.9, 0.11, 5.1], [2.49, 2.25, 3.75], [9.96, 2.51, 7.22], [0.23, 4.49, 4.97], [6.38, 8.09, 4.95], [6.16, 6.29, 2.91], [5.61, 5.17, 5.49], [9.14, 9.15, 4.4], [2.54, 6.46, 8.53], [10.21, 1.39, 4.43], [3.58, 7.21, 6.0], [3.19, 6.05, 0.49], [8.57, 7.84, 7.02], [2.93, 4.42, 6.5], [6.85, 9.06, 1.98], [9.23, 6.88, 2.15], [1.43, 8.82, 0.33], [5.03, 0.34, 2.91], [4.22, 1.11, 8.36], [7.44, 2.85, 10.26], [1.2, 10.35, 3.54], [5.51, 4.76, 0.13], [7.55, 2.9, 4.95], [1.13, 0.76, 9.55], [1.11, 7.25, 2.6], [0.08, 6.3, 10.71], [10.83, 8.65, 8.69], [3.49, 9.29, 8.91], [8.12, 0.71, 2.2], [10.14, 3.42, 10.37], [5.33, 3.15, 3.08], [0.39, 7.28, 5.37], [5.06, 3.89, 8.39], [0.09, 4.65, 2.33], [9.96, 9.58, 1.23], [8.32, 3.87, 2.06], [1.3, 9.98, 6.57], [1.85, 1.76, 6.62], [4.21, 2.02, 10.86], [8.04, 8.69, 9.88], [2.17, 3.54, 9.37], [8.48, 5.76, 4.76], [8.25, 5.92, 10.2], [7.08, 1.73, 7.66], [5.95, 6.73, 8.24], [10.48, 5.74, 7.8], [10.9, 1.7, 1.69], [3.12, 10.74, 1.09]]}}, "density": {"method": "The volume that VASP's r²SCAN+rVV10 gave after the learned potential's quench.", "known_error": "It was 4% from the measured density (root mean square) in 45 oxide glasses and dense films.", "g_per_cm3": 6.46}, "thermal_conductivity": {"method": "Calculated by the harmonic theory of Allen and Feldman, in r²SCAN+rVV10 without spin, by our plane-wave PAW DFT code. That relaxed the cell's atoms again at its volume, to 0.003 eV/Å, and found its force constants by perturbation theory, at 500 eV and Γ. They were interpolated to 4×4×4 wavevectors, with the long-ranged forces of the Born charges. A mode's diffusivity sums its couplings to the others by the heat flux, and we gave that sum's delta function a Gaussian's standard deviation of 1 meV, which is four spacings of the lower half of the modes. The modes have Bose–Einstein statistics, and the structure is frozen at every temperature. Anharmonicity, the long free paths of sound waves, any electrons' heat and a film's interfaces are left out.", "known_error": "It usually reads low, and it failed its check on films. For about 55 bulk oxide glasses at room temperature, it gave a median 0.8 of the measured value, and 0.65 to 1.1 for eight in ten. About a quarter of those were measured as diffusivities, which we multiplied by our own heat capacities. For 19 oxide and nitride films the median was 0.8 too, but that range was 0.5 to 1.6, and it predicted the changes between one laboratory's films no better than assuming none. In–Zn and In–Ga–Zn oxides read 0.45 to 0.75, and no oxide of Hf or Zr could be checked. Other temperatures are nearly unchecked, and the cold values can be much lower still, as Si₃N₄'s was at 100 K.", "cautions": ["Some of these results are doubtful; see the notes after them."], "at_300_k_w_per_m_k": 0.788, "along_x_y_and_z_at_300_k_w_per_m_k": [0.804, 0.805, 0.756], "by_temperature_w_per_m_k": {"100 K": 0.439, "150 K": 0.579, "200 K": 0.677, "250 K": 0.743, "300 K": 0.788, "400 K": 0.842, "500 K": 0.871, "600 K": 0.888}, "notes_on_the_results": {"cautions": ["In this cell, the Bragg reflections are near or over our limit for a glass, so there may be some crystalline order."]}}, "dielectric_response": {"method": "Perturbation theory in r²SCAN+rVV10 by our DFT code, on a shifted 2×2×2 mesh, with the ions' part from the harmonic modes at Γ. One soft mode can dominate that part in a cell.", "known_error": "These weren't themselves checked against measurements. In 356 oxide cells both constants were a median 2% above those of a method in VASP, whose static constant erred by about 25% against measured oxides. That one was 1.6 to 1.8 times too high for five of nine films with much La or Zr, and only 0.4 to 0.6 of the four highest measured constants, those of Nb₂O₅, SrTa₂O₆, LaLuO₃ and a bismuth borate.", "electronic_dielectric_constant": 4.32, "static_dielectric_constant": 16.1, "mean_born_charges_e": {"In": 3.22, "Mg": 2.11, "O": -2.14}}, "notes_on_the_results": {"remarks": ["3 of the 6 melts showed Bragg peaks at first, and ended amorphous only when cooled again, faster."]}, "run_times": ["r²SCAN+rVV10 relaxation, perturbation theory with a field and Allen–Feldman sums in our DFT code (101 atoms): 724 s on 16 vCPUs (AMD EPYC)."]}